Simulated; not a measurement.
{"formula": "Sc3CoZn", "space_group": "Fmmm", "property": "magnetic ground state among collinear orders", "method": {"name": "r²SCAN", "program": "dft", "known_error": "On metals of V to Ni other than oxides and halides in our tests, it told rightly whether a magnet has a net moment or is an antiferromagnet in 82 of 96, made strong magnets' net moments 14% too large on average, and gave moments to 13 of 22 that have no magnetic order. Its competing phases and elements may have used any of our builds. Put on one zero, their energies agreed within 0.13 meV per atom in nine of ten, but about one magnetic run in fifty ended in another state."}, "notes": ["The moments are spins alone, and a site's is that within a sphere whose radius is about 0.4 of its atom's shortest bond.", "r²SCAN puts the magnetic metals Cr, Fe and Co too low in energy beside many of their compounds, so one that has been made can seem unstable, most of all where that element is among its competing phases.", "Plain r²SCAN's moments in the antiferromagnetic metals that we tested were about right where the measured ones are large, but 1 to 2 μB too high where those are about 2 μB or less. Plain r²SCAN also gives moments, small or large, to many metals that have no magnetic order."], "caution": "Some of these results are doubtful; see the notes after them.", "structure": {"cell": {"a": 5.789, "b": 8.571, "c": 14.935}, "sites": [["Sc", "8i", 0, 0, 0.1989], ["Sc", "16m", 0, 0.1897, 0.394], ["Co", "8f", 0.25, 0.25, 0.25], ["Zn", "8g", 0.2018, 0, 0]], "relaxed_in": "r²SCAN", "starting_structure": "a calculated one from the Alexandria database"}, "values": {"magnetic_order": "antiferromagnetic", "kind_of_order_is_decided_in_this_method": true, "net_moment_μB_per_formula_unit": 0.0, "site_moments_μB": {"Co": [0.55, -0.55]}, "list_of_orders": [{"order": "the ground state's order (spins opposed in all of the Co–Co pairs at 2.89 Å and all at 7.47 Å)", "energy_meV_per_magnetic_atom": -5.8}, {"order": "spins opposed in all of the Co–Co pairs at 2.89 Å and none at 7.47 Å", "energy_meV_per_magnetic_atom": -3.7}, {"order": "no moments", "energy_meV_per_magnetic_atom": 0}]}, "ground_state": {"method": "r²SCAN", "program": "dft", "energy_above_hull_meV_per_atom": 66}, "notes_on_the_results": {"notes": ["By their coarse meshes of k-points, the list's energies can be several meV off.", "Spins are opposed in all of the Co–Co pairs at 2.89 Å. The spins form alternating (101) layers, 2.7 Å apart. DFT often gives a metal weak moments that the real one lacks, so this one's may not be real.", "This is the lowest state found from 11 collinear starts. The list's distances and energies, per Co, are from rougher runs with fewer k-points, on the structure relaxed from parallel spins. With the full k-points, and relaxed only where that promised a gain, this state lies 5.9 meV per Co below the state without moments. Relaxing this order promised next to no gain, so its structure is the one to which the parallel start relaxed."]}}